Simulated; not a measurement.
{"formula": "Sr6SeS5", "space_group": "C2/m", "property": "point defect", "of": {"defect": "Li on Sr's site", "site": ["Sr", "8j", 0.2464, 0.3306, 0.7477]}, "method": {"name": "HSE06 supercell at one k-point, with the atoms held where r²SCAN+rVV10 left them after a search in PBEsol, and corrected for its size", "program": "VASP 6.6.1, with our DFT code for the band gap and the permittivities, and pydefect 0.10.1 for the correction", "known_error": "Only two deep acceptors' levels were checked, which were 0.06 and 0.13 eV deeper than measured; it binds localised holes less deeply than our study in r²SCAN, by up to 2 eV in the widest gaps."}, "notes": ["This Li has no valence electron left to give once the defect's charge is −1, so at +3 the further holes are on the host's atoms. Only the nearest neighbours are listed, so longer bonds may be left out.", "The remaining notes are on the crystal's structure and ground state.", "The gap in r²SCAN+rVV10 is typically 20 to 30% too narrow, by our tests."], "caution": "Some of these results are doubtful; see the notes after them.", "values": {"host_band_gap_eV": 3.35, "stable_charges": null, "transition_levels": [{"charges": "+3/-1", "above_valence_band_eV": null, "below_conduction_band_eV": null}]}, "structure": {"cell": {"a": 7.416, "b": 12.844, "c": 7.414, "beta": 109.48}, "sites": [["Sr", "4i", 0.2543, 0, 0.7466], ["Sr", "8j", 0.2464, 0.3306, 0.7477], ["Se", "2a", 0, 0, 0], ["S", "2d", 0, 0.5, 0.5], ["S", "4g", 0, 0.3333, 0], ["S", "4h", 0, 0.1659, 0.5]], "relaxed_in": "r²SCAN+rVV10", "starting_structure": "a calculated one from the Alexandria database"}, "ground_state": {"method": "r²SCAN+rVV10", "program": "our DFT code", "energy_above_hull_meV_per_atom": 4, "magnetic_order": "none"}, "notes_on_the_results": {"notes": ["Charges from +3 to −1 were calculated, in a supercell of 48 atoms whose images lie 11.3 Å apart. There, at one mean-value k-point, away from Γ, VASP relaxed 20 defect structures with PBEsol, and then, with r²SCAN+rVV10, the best at each charge that the defect held. A relaxation stops, often at its first step in the second functional, once it is predicted to gain under 4 meV more in the first or 8 meV in the second, and that gain is counted. One that runs out of steps may have up to 50 meV left. The size correction (after Kumagai and Oba) uses a static permittivity of 10.3. Of two sites it is on the one that is lowest at a charge of −1, by 0.01 eV in PBEsol. Its other charges were started only there, and on another site its levels may differ.", "VASP then ran HSE06 on five of the defect's structures and on the perfect cell, with the atoms held. Those are the states that were stable in r²SCAN or might become so, and the hybrid hasn't tested any other charge. The valence-band top is the perfect cell's highest level, moved by r²SCAN's step from its k-point to the true top, and the gap of 3.4 eV is HSE06's by our DFT code.", "As the Fermi level rises through the gap, the defect's charge seems to go from +3 to −1. (+3/−1) isn't settled: at a charge of 0, the study in r²SCAN, with self-interaction taken out, traps its hole, and the hybrid binds it less than that study does, and by under 0.6 eV if at all, on a structure from that study. Whatever that state's energy, the charges +1 and −1 cross 0.41 eV above the valence-band top and 2.95 eV below the conduction-band bottom, so the acceptor level is at least that deep. The charge of +3 may not be stable at all, since the state at a charge of 0 may lie lower.", "Counting from the valence-band top, the study from r²SCAN+rVV10's energies, in the same gap, has (+3/0) unsettled at 0.16 eV; (0/−1) at 0.68 eV. That study's energy at a charge of 0 isn't plain r²SCAN's, whose self-interaction tends to spread a carrier. The trapped hole's energy is taken from its orbital, as calculated in the same structure without that carrier.", "At a charge of −1, it has 2 S at 2.62 to 2.74 Å and 1 Se at 2.73 Å, where Sr had 5 S at 2.99 to 3.04 Å and 1 Se at 3.07 Å (of which 3 S are now 3.40 to 3.58 Å away), and lies 0.6 Å off the site. At a charge of +3, it has 3 S at 2.41 to 2.49 Å and 1 Se at 2.59 Å, where Sr had 5 S at 2.99 to 3.04 Å and 1 Se at 3.07 Å (of which 2 S are now 3.43 to 3.48 Å away), and lies 1.2 Å off the site, and one S atom has moved 2.5 Å towards the defect's site, and two S have formed a bond of 2.10 Å.", "With self-interaction taken out, the study in r²SCAN traps a hole 0.68 eV from the valence-band top, at a charge of 0. Methods can differ by half an eV or more on such a carrier, even on one structure.", "These further numbers aren't settled. A state at a charge of 0 isn't counted, since a carrier is bound less than in r²SCAN with its self-interaction taken out. If it is counted, then by HSE06's own states, at +3, +2, +1, 0 and −1, the metastable (0/−1) lies 0.24 eV above the valence-band top, and (+3/−1) lies 0.42 eV above the valence-band top.", "HSE06 often makes so wide a gap too narrow, by a few tenths of an eV or, in the widest, by over 2 eV, so levels may lie further from one edge or both than is given, and one just inside the true gap may be missed."]}, "run_times": {"this_property": ["Our DFT code, r²SCAN single point, 2 runs (12 atoms): 9 s (3×3×3 k-mesh) and 21 s (5×5×5 k-mesh) on 4 vCPUs (AMD EPYC).", "Our DFT code, r²SCAN single point with band energies (12 atoms, 3×3×3 k-mesh, bands at 77 k-points): 9 s on 16 vCPUs (AMD EPYC).", "Our DFT code, r²SCAN single point with band energies, 2 runs (12 atoms, 3×3×3 k-mesh): 11 s (bands at 17 k-points) and 13 s (bands at 18 k-points) on 4 vCPUs (AMD EPYC).", "Our DFT code, HSE06 single point with band energies, 2 runs (12 atoms, 3×3×3 k-mesh): 45 s (bands at 3 k-points) and 54 s (bands at 1 k-point) on 16 vCPUs (AMD EPYC).", "Our DFT code, r²SCAN single point with band energies (12 atoms, 4×4×4 k-mesh, bands at 4 k-points): 11 s on 4 vCPUs (AMD EPYC).", "Our DFT code, r²SCAN DFPT Γ-point phonons, permittivity and Born charges with their ground state (12 atoms, 3×3×3 k-mesh, further k-points of its own for the field's response): 36 s on 16 vCPUs (AMD EPYC).", "pydefect, finite-size charge corrections, 36 runs: 2 s each on 4 vCPUs, summing to 72 s.", "Its runs, timed or not, include those on the perfect crystal, and the semilocal search for the defect's structures."]}}